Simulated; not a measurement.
{"step": "SiHOH* → OH* + SiH*", "face": "Ru(0001)", "about": "Part of a network of reactions for the thermal atomic layer deposition of Ru on itself. The slab was cut from the crystal at rev-vdW-DF2's lattice (a = 2.711, c = 4.276 Å), and is 6.4 Å thick, with its lowest 50% of atoms held. In rev-vdW-DF2's tests of this slab with Cl, CO and an adatom, a finer k-mesh than the energies' moved an energy of adsorption by up to 0.01 eV (0.5%), a wider cell (where the site was the same) by 0.01 eV (0.6%), and more held layers by 0.07 eV (3.3%), where the percentages are of those energies' mean size.", "method": "Plane-wave PAW DFT in our DFT code. rev-vdW-DF2 made the structures and vibrations, from starts that learned potentials proposed, and r²SCAN+rVV10, optB88-vdW and RPBE are single points on those structures. optB88-vdW is close kin to rev-vdW-DF2, so their agreement shows little, and RPBE has no dispersion, so it binds large fragments too weakly. A star marks what is adsorbed. Each fragment is alone in its cell on a clean face, where a film that grows is crowded and rough. Energies are electronic, with no zero-point energy unless they say so. The slab is Ru64, with its lowest 32 atoms held, in a cell of 1.02 nm² by 22.5 Å, with a dipole correction. Its k-mesh is 2×2 shifted for structures and 3×3 shifted for energies, which are extrapolated from a Gaussian smearing of 0.2 eV. Each energy had a search for lower electronic states. rev-vdW-DF2's also tested for a magnet, and the other methods have spin only where it found one. Wavenumbers are with the slab held still, so by the reduced mass the stretch of a bond to one of its atoms is too low, by up to about half where that atom is much the lighter. Reactants and products are each at their lowest found, and apart, from runs that aren't among those timed here. Atoms count as bonded within 1.22 times the sum of their covalent radii plus 0.1 Å, and hollows of different stacking aren't told apart.", "search": "The learned potential PET-MAD began 18 scans and 40 guesses with the bonds half made, and refined the lowest, which it also tried at 24 other places. Another learned potential climbed from 32 copies of the lowest tops. A second search began from a low pose of SiHOH* that DFT had relaxed, and DFT also tried pulling that apart. DFT tried 4 of the lowest paths, and a lower one may exist. Moves between sites and conformers are taken to be faster than the step. One calculator jumped between all these structures, which is the likely cause of any warning on its trajectory's energy.", "known_errors": ["Against 15 barriers of small molecules on Ru, Rh, Ir and NiAl, derived from measurements (three are those of functionals that match molecular beams, one of them RPBE), the mean absolute error was 0.41 eV (46% of the mean size) in rev-vdW-DF2, 0.50 (55%) in r²SCAN+rVV10, 0.35 (39%) in optB88-vdW and 0.16 (18%) in RPBE. On average rev-vdW-DF2 put the 7 from the gas 0.56 eV (77%) too low, the 5 splittings on the surface 0.29 eV (31%) too low and the 3 recombinations 0.28 eV (22%) too high. In rev-vdW-DF2, 29 differences between them of over 0.2 eV (0.87 on average) were 58% off, and 86% had the right sign. So rev-vdW-DF2 missed our pass mark (0.2 eV and 25%, with differences under 50% off and 85% right in sign). RPBE met it. Trends between faces are barely tested. No measured case had a halogen, a precursor or a large ligand, or was on Mo or a silicide.", "A random 162 steps were searched again on PET-MAD alone, about three times as hard and from another seed. In rev-vdW-DF2 its top was over 0.1 eV lower (about 14% of a typical barrier) in 24, and that much higher in 11. Only 10 of the lower ones were converged saddles that lead to the products, and those were at most 0.5 eV lower.", "As a test of the program alone, VASP made r²SCAN+rVV10 single points on the same structures for 1099 steps of smaller fragments without spin. Its barriers differed from our DFT code's by a mean 0.004 eV (0.6% of their mean size), and by at most 0.03."], "outcome": "The top is a saddle that was converged on DFT's forces, with a negative curvature along its mode. DFT relaxations from its two sides gave the structures before and after it. Those could stop at 0.05 eV/Å, so either may be a shelf and no true minimum.", "top_above_the_reactants_eV": {"rev-vdW-DF2": 1.35, "r²SCAN+rVV10": 1.48, "optB88-vdW": 1.31, "RPBE": 1.57, "range": "0.26 eV, 18% of their mean size (0.17 eV without RPBE)"}, "reaction_energy_eV": {"rev-vdW-DF2": 0.84, "r²SCAN+rVV10": 0.9, "optB88-vdW": 0.82, "RPBE": 1.09, "range": "0.27 eV, 30% of their mean size (0.08 eV without RPBE)", "signs": "agree"}, "rates": {"about": "By transition-state theory, at kT/h over the highest in free energy of the top and the two sides, with no tunnelling, diffusion or count of equivalent paths. Where two fragments meet, a constant is per site, and is to be multiplied by both coverages. The adsorbate's atoms vibrate harmonically on a rigid slab, with imaginary modes and those under 50 cm⁻¹ raised to that, which understates the entropy of what is loosely bound.", "°C": [200, 300, 400], "forward": {"rev-vdW-DF2_zero_point_change_to_the_top_eV": 0.01, "rev-vdW-DF2_prefactor_over_the_top_at_300_°C_per_s": "1.0e+12", "log10_rate_constant_per_s": {"rev-vdW-DF2": [-2.4, 0.1, 1.8], "r²SCAN+rVV10": [-3.9, -1.1, 0.8], "optB88-vdW": [-2.1, 0.4, 2.1], "RPBE": [-4.8, -1.9, 0.2], "range": [2.7, 2.3, 1.9], "range_without_RPBE": [1.8, 1.5, 1.3]}}, "backward": {"rev-vdW-DF2_zero_point_change_to_the_top_eV": 0.0, "rev-vdW-DF2_prefactor_over_the_top_at_300_°C_per_s": "4.2e+12", "log10_rate_constant_per_s": {"rev-vdW-DF2": [7.2, 8.1, 8.8], "r²SCAN+rVV10": [6.4, 7.5, 8.2], "optB88-vdW": [7.3, 8.2, 8.9], "RPBE": [7.5, 8.4, 9.0], "range": [1.1, 0.9, 0.8], "range_without_RPBE": [0.9, 0.7, 0.7]}}}, "in_rev-vdW-DF2": {"apart": {"SiHOH*": "Si to 3 Ru; H to 1 Ru", "OH*": "O to 3 Ru", "SiH*": "Si to 3 Ru"}, "along_the_path": {"before": {"eV_against_the_top_on_the_structures_mesh": -0.7, "parting_O1–Si3_Å": 1.75, "bonded": "O to 1 Ru; Si to 3 Ru"}, "top": {"eV_against_the_top_on_the_structures_mesh": 0.0, "parting_O1–Si3_Å": 2.41, "bonded": "O to 2 Ru; Si to 3 Ru"}, "after": {"eV_against_the_top_on_the_structures_mesh": 0.0, "parting_O1–Si3_Å": 2.63, "bonded": "O to 2 Ru; Si to 3 Ru"}}, "at_the_top": {"bonds_to_the_slab_Å": {"O1–Ru(s)": [2.17, 2.2], "Si3–Ru(s)": [2.34, 2.34, 2.5]}, "own_bonds_Å": {"O1–H2": 0.98, "Si3–H4": 1.5}, "bader_charge_e": 0.07, "bader_charges_e": {"O1": -1.06, "H2": 0.54, "Si3": 1.2, "H4": -0.61}, "work_function_eV": {"clean": 5.3, "with_it": 4.97}, "d_band_centre_of_the_bonded_atoms_when_clean_eV": -1.46, "largest_move_of_a_slab_atom_Å": 0.15, "wavenumbers_cm-1": "51i 144 183 216 359 375 457 567 605 675 2106 3519", "structure_Å": "O1 0.00 0.00 1.82; H2 0.03 0.85 2.31; Si3 1.42 -1.95 1.77; H4 1.47 -1.84 3.26; Ru(s) -1.25 -0.13 0.05; Ru(s) 1.40 -0.07 0.12; Ru(s) 0.00 -2.57 0.01; Ru(s) 2.88 -2.54 0.03"}}, "doubts": ["Some of these results are doubtful; see the notes after them."], "notes_on_the_results": {"doubts": ["SiHOH* is 0.13 eV higher in rev-vdW-DF2 in the lowest pose found with no bond past the usual limit."]}, "run_times": ["a search for a fragment's poses with the learned potential PET-MAD (68 atoms): 159 s on 16 vCPUs (AMD EPYC).", "a search for a step's saddles with the learned potential PET-MAD, 2 runs (68 atoms): 756 to 849 s each on 16 vCPUs (AMD EPYC).", "rev-vdW-DF2 search for a saddle and its ends in our DFT code, with the learned potential PET-MAD choosing the steps, 4 runs (68 atoms): 369 to 867 s each on 16 vCPUs (AMD EPYC, Intel Xeon).", "rev-vdW-DF2 relaxation of a slab in our DFT code (64 atoms): 29 s on 16 vCPUs (AMD EPYC).", "rev-vdW-DF2 single point on a slab in our DFT code, with a search for lower electronic states, 3 runs (64 to 68 atoms): 16 to 353 s each on 16 vCPUs (AMD EPYC).", "r²SCAN+rVV10 single point on a slab in our DFT code, with a search for lower electronic states, 2 runs (64 to 68 atoms): 130 to 224 s each on 16 vCPUs (AMD EPYC).", "optB88-vdW single point on a slab in our DFT code, with a search for lower electronic states, 2 runs (64 to 68 atoms): 32 to 51 s each on 16 vCPUs (AMD EPYC).", "RPBE single point on a slab in our DFT code, with a search for lower electronic states, 2 runs (64 to 68 atoms): 24 to 53 s each on 16 vCPUs (AMD EPYC).", "searches for saddles and their ends with a learned potential, and not DFT (68 atoms): 12 s on one shared H100.", "rev-vdW-DF2 force constants of an adsorbate by finite differences in our DFT code (68 atoms): 330 s on 16 vCPUs (AMD EPYC)."]}